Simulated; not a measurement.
{"material": "amorphous SiO₂/largely crystalline HfO₂ with an oxide layer of 75% Ca and 25% In", "family": "dipole layers between amorphous silica and largely crystalline hafnia", "design": {"dopant": "In", "codopant": "Ca", "share": 75}, "added_cations_1e14_per_cm2": {"Ca": 5.44, "In": 1.81}, "method": "Learned potentials made this structure. NEP89 quenched the two films, and PET-MAD relaxed them, and then, with every mass set to 25 u, melted the middle of the stack at 5000 K, held it at 3200 K for 4.5 ps, cooled it to 1400 K in 9 ps and then to 100 K, and relaxed it. r²SCAN at 500 eV (PAW, Γ point, dipole correction) then relaxed it for up to 12 steps, towards 0.12 eV/Å. Atoms tagged 0 stayed where the potentials put them, and those tagged 2 moved as one body. The undoped stacks' and crystalline oxides' values were calculated beforehand in the DFT code, with the same PAW files. A threshold shift is the vacuum step of a blank, which is the same stack with a layer of HfO₂, less this stack's.", "check_against_measurements": "This method missed its check: for six elements, differences between mean shifts were 0.32 V off, where 0.25 was allowed and predicting no change gives 0.44. That supports a large change's direction, and not its size. The other quantities are unchecked. No measured shift was compared for Ca. No measured shift was compared for In.", "limits": "There is no silicon channel, gate metal or fixed charge, and the layer was put at the interface by hand. The potentials have no explicit long-range electrostatics. PET-MAD's energies favour large dipoles more than r²SCAN's do, so it probably exaggerates differences between layers. The slab's free faces can set its gap. The melt's height is fixed by an assumed volume for each oxide, which the added thickness mostly repeats.", "note": "This is one small glass. Its step scatters from glass to glass by 0.6 to 1.2 V, depending on the layer, so only the mean of many is a prediction. A state's shares are as the DFT code divides it among the atoms, and another division would give other shares.", "zero_of_the_shifts": "The blank only adds HfO₂ to HfO₂, which should shift nothing, yet its vacuum step lies 0.26 ± 0.05 V from that of the stack with no layer, for an unknown cause. So the zero of these shifts is unsure by about that much, and those from the blank were mostly more negative than the measured ones.", "threshold_shift_of_all_cells_V": {"mean": -0.703, "standard_error": 0.071, "cells": 127, "mean_from_the_stack_with_no_layer": -0.442}, "r2SCAN": {"vacuum_step_hafnia_less_silica_eV": 0.166, "slab_gap_eV": 3.725, "highest_filled_state_shares": {"Si": 0.02, "O": 0.94, "Hf": 0.01, "Ca": 0.02, "In": 0.01}, "lowest_empty_state_shares": {"Si": 0.03, "O": 0.56, "Hf": 0.07, "Ca": 0.13, "In": 0.21}, "threshold_shift_V": -1.706, "largest_force_left_eV_per_angstrom": 0.112, "dopants": {"Ca": {"effective_coordination_number": 4.7, "oxygen_bond_angstrom": 2.337, "share_of_its_oxygens_on_Si": 0.48, "share_of_its_oxygens_on_Hf": 0.56}, "In": {"effective_coordination_number": 5.25, "oxygen_bond_angstrom": 2.134, "share_of_its_oxygens_on_Si": 0.2, "share_of_its_oxygens_on_Hf": 0.7}}, "Si_O_Si_bridges": 44, "oxygens_on_one_Si": 8, "O_O_bonds": 0}, "structure_from_the_learned_potentials": {"cell_angstrom": [10.5, 10.5, 29.0], "elements": "Si O Si O O O O Si Si Si O Si Si O O O O O Si O O O Si Si O O Si O O Si Si O Si O O O O O Si O O Si O O O O O Si Si O O O O Si Si O O O O O O Si Si O O O O Si O Si O O O Hf Hf O Hf Hf O Hf Hf O O O O O O O O O Hf Hf Hf O O O O O O O Hf Hf Hf Hf O O O O Hf O O O Hf O O Hf O O O O O Hf O O O O O Hf O O O O Hf O Hf Hf Hf Hf O O O O O Hf O O O O Ca Ca In Ca Ca Ca O Ca O O In O O", "tags": "11111001000011011001110101010110000100111000010100101100000111001011101122211121121121111122211112121112121211111212221211212212111211111211122111111111111111111", "positions_angstrom": [[6.419, 6.912, 9.705], [10.091, 9.608, 12.46], [1.795, 4.538, 10.724], [3.35, 1.593, 12.26], [7.155, 0.314, 9.827], [4.228, 0.771, 6.062], [3.615, 0.023, 8.416], [9.898, 6.124, 10.066], [8.544, 1.323, 6.177], [1.654, 8.799, 6.682], [7.317, 7.693, 6.159], [6.32, 3.353, 6.214], [7.626, 4.43, 10.793], [6.95, 3.127, 10.137], [10.498, 6.438, 8.603], [6.73, 5.797, 10.872], [9.002, 4.736, 10.022], [3.289, 8.769, 6.513], [4.272, 9.977, 7.031], [6.654, 8.365, 10.346], [0.709, 1.42, 12.267], [8.906, 9.091, 14.674], [1.027, 1.058, 5.893], [5.656, 3.01, 9.188], [3.034, 5.487, 8.079], [4.491, 2.16, 9.9], [7.544, 6.204, 6.801], [9.161, 7.336, 10.681], [8.376, 9.32, 8.042], [3.716, 1.024, 10.765], [8.174, 2.532, 13.189], [3.107, 3.1, 7.188], [0.102, 6.146, 7.023], [7.594, 2.522, 5.629], [7.888, 10.376, 5.762], [8.7, 1.389, 12.21], [9.104, 5.886, 6.494], [1.35, 9.315, 8.223], [1.965, 2.203, 12.889], [9.757, 0.286, 10.08], [0.637, 5.622, 11.062], [2.081, 4.222, 7.723], [1.308, 1.248, 7.498], [0.946, 4.78, 6.716], [2.177, 1.953, 5.115], [1.829, 3.733, 12.168], [8.712, 1.345, 7.822], [6.32, 9.884, 10.906], [7.343, 9.203, 6.762], [6.665, 4.953, 6.221], [3.867, 1.191, 16.935], [1.139, 9.95, 5.635], [4.731, 10.273, 10.889], [4.024, 5.614, 9.317], [8.544, 0.18, 8.946], [5.803, 9.532, 7.154], [6.145, 2.661, 7.692], [0.892, 7.412, 6.373], [7.179, 6.339, 8.38], [7.863, 3.956, 12.333], [1.551, 3.808, 9.273], [9.98, 0.534, 11.699], [2.012, 0.276, 8.61], [4.918, 3.121, 5.377], [3.224, 5.308, 10.698], [10.025, 1.533, 5.533], [2.186, 0.769, 10.144], [10.484, 9.157, 14.041], [5.13, 4.507, 9.061], [3.613, 2.255, 5.888], [4.818, 6.999, 9.384], [6.827, 9.833, 12.415], [2.008, 9.626, 22.036], [9.014, 7.955, 23.167], [0.275, 5.518, 21.558], [0.248, 6.314, 19.65], [9.026, 2.602, 20.884], [7.271, 4.725, 14.458], [9.023, 4.529, 22.064], [3.639, 5.444, 17.605], [5.513, 7.909, 19.417], [7.265, 6.71, 23.294], [6.993, 1.135, 16.868], [7.246, 1.036, 20.741], [5.512, 1.563, 22.741], [0.426, 1.466, 16.936], [0.305, 8.962, 19.786], [5.363, 6.898, 17.659], [1.853, 4.194, 17.651], [5.506, 9.74, 18.347], [3.755, 0.227, 22.574], [7.256, 0.227, 22.585], [5.511, 7.963, 23.16], [3.735, 8.84, 19.841], [3.768, 3.579, 20.549], [10.474, 5.464, 15.804], [3.753, 1.018, 20.739], [3.766, 9.149, 23.877], [9.043, 9.786, 18.212], [9.015, 1.559, 22.757], [0.242, 0.389, 18.718], [2.196, 2.348, 16.788], [3.762, 0.222, 18.832], [3.775, 5.522, 21.557], [1.912, 6.885, 17.685], [2.014, 1.563, 22.739], [5.458, 4.372, 18.225], [2.003, 7.056, 21.36], [7.218, 5.357, 17.8], [5.504, 1.787, 19.003], [9.004, 1.7, 18.978], [7.294, 8.878, 19.796], [2.019, 2.612, 20.917], [5.525, 4.535, 22.054], [8.98, 4.375, 18.011], [0.254, 0.225, 22.584], [5.505, 7.055, 21.354], [3.764, 6.708, 23.297], [9.144, 7.018, 17.668], [0.26, 9.145, 23.885], [2.072, 9.715, 18.103], [7.308, 0.274, 18.774], [7.254, 9.148, 23.885], [3.651, 6.198, 19.579], [2.024, 4.533, 22.055], [0.265, 6.704, 23.303], [7.28, 3.604, 20.513], [7.28, 5.519, 21.556], [0.281, 3.613, 20.47], [8.507, 6.133, 13.736], [0.392, 7.567, 14.062], [5.513, 9.628, 22.025], [5.508, 2.583, 17.153], [2.133, 1.768, 18.882], [0.2, 5.413, 17.771], [9.073, 7.972, 19.442], [5.529, 2.639, 20.958], [2.01, 7.958, 23.165], [6.993, 3.792, 16.28], [7.252, 6.293, 19.602], [0.324, 1.057, 20.716], [9.017, 7.052, 21.359], [9.008, 9.622, 22.039], [1.99, 7.871, 19.43], [1.104, 9.988, 14.772], [2.1, 2.6, 14.447], [7.268, 6.295, 15.944], [3.501, 6.276, 15.737], [0.018, 5.22, 13.56], [3.601, 4.527, 14.298], [5.386, 7.164, 15.434], [6.513, 10.47, 14.609], [8.918, 2.468, 16.635], [2.557, 8.67, 15.863], [4.844, 9.036, 15.094], [8.179, 7.992, 12.435], [3.928, 3.664, 16.314], [6.787, 2.276, 13.946], [9.224, 7.182, 15.542], [9.155, 3.237, 14.284], [5.557, 5.466, 13.97]]}, "structure_after_r2SCAN": {"cell_angstrom": [10.5, 10.5, 29.0], "elements": "Si O Si O O O O Si Si Si O Si Si O O O O O Si O O O Si Si O O Si O O Si Si O Si O O O O O Si O O Si O O O O O Si Si O O O O Si Si O O O O O O Si Si O O O O Si O Si O O O Hf Hf O Hf Hf O Hf Hf O O O O O O O O O Hf Hf Hf O O O O O O O Hf Hf Hf Hf O O O O Hf O O O Hf O O Hf O O O O O Hf O O O O O Hf O O O O Hf O Hf Hf Hf Hf O O O O O Hf O O O O Ca Ca In Ca Ca Ca O Ca O O In O O", "tags": "11111001000011011001110101010110000100111000010100101100000111001011101122211121121121111122211112121112121211111212221211212212111211111211122111111111111111111", "positions_angstrom": [[6.424, 6.93, 9.698], [10.133, 9.625, 12.339], [1.801, 4.565, 10.697], [3.355, 1.585, 12.243], [7.161, 0.323, 9.818], [4.228, 0.771, 6.062], [3.615, 0.023, 8.416], [9.879, 6.13, 10.052], [8.544, 1.323, 6.177], [1.654, 8.799, 6.682], [7.317, 7.693, 6.159], [6.32, 3.353, 6.214], [7.617, 4.445, 10.745], [6.939, 3.134, 10.113], [10.498, 6.438, 8.603], [6.713, 5.799, 10.846], [8.989, 4.746, 9.966], [3.289, 8.769, 6.513], [4.272, 9.977, 7.031], [6.65, 8.383, 10.327], [0.704, 1.476, 12.18], [9.001, 9.139, 14.571], [1.027, 1.058, 5.893], [5.642, 3.018, 9.181], [3.034, 5.487, 8.079], [4.474, 2.169, 9.884], [7.544, 6.204, 6.801], [9.13, 7.348, 10.629], [8.376, 9.32, 8.042], [3.72, 1.02, 10.752], [8.17, 2.521, 13.1], [3.107, 3.1, 7.188], [0.102, 6.146, 7.023], [7.594, 2.522, 5.629], [7.888, 10.376, 5.762], [8.701, 1.398, 12.099], [9.104, 5.886, 6.494], [1.35, 9.315, 8.223], [1.962, 2.209, 12.837], [9.795, 0.302, 10.008], [0.62, 5.619, 11.036], [2.081, 4.222, 7.723], [1.308, 1.248, 7.498], [0.946, 4.78, 6.716], [2.177, 1.953, 5.115], [1.87, 3.742, 12.116], [8.712, 1.345, 7.822], [6.324, 9.895, 10.898], [7.343, 9.203, 6.762], [6.665, 4.953, 6.221], [3.897, 1.202, 16.747], [1.139, 9.95, 5.635], [4.735, 10.275, 10.865], [4.03, 5.638, 9.306], [8.544, 0.18, 8.946], [5.803, 9.532, 7.154], [6.145, 2.661, 7.692], [0.892, 7.412, 6.373], [7.179, 6.339, 8.38], [7.879, 3.964, 12.266], [1.557, 3.805, 9.264], [10.0, 0.561, 11.624], [2.012, 0.276, 8.61], [4.918, 3.121, 5.377], [3.214, 5.36, 10.681], [10.025, 1.533, 5.533], [2.191, 0.764, 10.138], [10.56, 9.183, 13.912], [5.117, 4.513, 9.05], [3.613, 2.255, 5.888], [4.825, 7.019, 9.353], [6.845, 9.851, 12.393], [2.019, 9.621, 21.83], [9.025, 7.95, 22.96], [0.286, 5.513, 21.352], [0.272, 6.341, 19.459], [9.036, 2.606, 20.687], [7.305, 4.758, 14.326], [9.035, 4.524, 21.858], [3.651, 5.45, 17.414], [5.536, 7.918, 19.224], [7.276, 6.705, 23.088], [7.006, 1.145, 16.68], [7.264, 1.049, 20.541], [5.523, 1.557, 22.534], [0.45, 1.464, 16.75], [0.332, 8.986, 19.593], [5.365, 6.905, 17.458], [1.877, 4.195, 17.502], [5.53, 9.738, 18.144], [3.766, 0.222, 22.367], [7.267, 0.221, 22.379], [5.523, 7.958, 22.954], [3.756, 8.847, 19.646], [3.777, 3.581, 20.344], [10.482, 5.459, 15.661], [3.776, 1.023, 20.54], [3.778, 9.144, 23.67], [9.059, 9.79, 18.011], [9.026, 1.554, 22.55], [0.26, 0.387, 18.528], [2.215, 2.356, 16.64], [3.788, 0.217, 18.642], [3.786, 5.516, 21.35], [1.938, 6.884, 17.485], [2.025, 1.558, 22.532], [5.475, 4.375, 18.057], [2.014, 7.051, 21.154], [7.232, 5.354, 17.635], [5.523, 1.784, 18.811], [9.018, 1.701, 18.773], [7.313, 8.896, 19.606], [2.03, 2.614, 20.726], [5.536, 4.53, 21.847], [8.999, 4.391, 17.854], [0.265, 0.22, 22.377], [5.516, 7.05, 21.148], [3.775, 6.703, 23.091], [9.209, 7.04, 17.495], [0.271, 9.14, 23.679], [2.099, 9.709, 17.897], [7.325, 0.276, 18.588], [7.265, 9.142, 23.679], [3.661, 6.202, 19.375], [2.035, 4.528, 21.849], [0.276, 6.699, 23.097], [7.292, 3.613, 20.299], [7.291, 5.514, 21.35], [0.294, 3.624, 20.251], [8.557, 6.156, 13.604], [0.438, 7.592, 13.929], [5.524, 9.622, 21.818], [5.521, 2.596, 16.979], [2.152, 1.752, 18.699], [0.23, 5.403, 17.621], [9.099, 7.996, 19.264], [5.539, 2.642, 20.764], [2.022, 7.953, 22.959], [7.02, 3.812, 16.119], [7.263, 6.315, 19.403], [0.327, 1.07, 20.516], [9.028, 7.046, 21.152], [9.019, 9.617, 21.833], [2.013, 7.877, 19.233], [1.22, 10.025, 14.559], [2.078, 2.623, 14.38], [7.305, 6.331, 15.794], [3.525, 6.279, 15.533], [0.062, 5.215, 13.482], [3.65, 4.536, 14.128], [5.408, 7.172, 15.266], [6.487, 10.514, 14.579], [8.948, 2.479, 16.498], [2.6, 8.676, 15.706], [4.847, 9.035, 14.923], [8.23, 8.048, 12.409], [3.947, 3.683, 16.14], [6.77, 2.267, 13.817], [9.275, 7.212, 15.412], [9.165, 3.218, 14.175], [5.6, 5.479, 13.794]]}, "run_times": ["melt and quench of 2 cells with the learned potential PET-MAD, 64 runs (161 atoms): 2,178 to 7,550 s each on 4 vCPUs (AMD EPYC, Intel Xeon).", "r²SCAN relaxation, 127 runs (161 atoms): 115 to 838 s each on 16 vCPUs (AMD EPYC, Intel Xeon).", "HSE06 single point, 4 runs (161 atoms): 594 to 730 s each on 16 vCPUs (AMD EPYC)."]}